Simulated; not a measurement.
{"formula": "La3CuAg", "space_group": "Cmcm", "property": "magnetic ground state among collinear orders", "method": {"name": "r²SCAN", "program": "dft", "known_error": "On metals with no moment on V to Ni or in an f shell in our tests, it told rightly whether a magnet has a net moment or is an antiferromagnet in 4 of 7, gave moments to 7 of 18 that have no magnetic order, and made weak magnets' moments several times too large. Its competing phases and elements may have used any of our builds. Put on one zero, their energies agreed within 0.13 meV per atom in nine of ten, but about one magnetic run in fifty ended in another state."}, "notes": ["The moments are spins alone, and a site's is that within a sphere whose radius is about 0.4 of its atom's shortest bond.", "A label such as La1 counts that element's sites, in the structure's order.", "r²SCAN can give a metal moments that are too large, or that the real one lacks, and can choose the wrong order."], "caution": "Some of these results are doubtful; see the notes after them.", "values": {"magnetic_order": "antiferromagnetic", "kind_of_order_is_decided_in_this_method": true, "net_moment_μB_per_formula_unit": 0.0, "site_moments_μB": {"La1": [0.22, -0.22], "La3": [0.2, -0.2]}, "list_of_orders": [{"order": "the ground state's order (spins opposed in none of the La1–La1 pairs at 5.34 Å, none of the La3–La3 pairs at 5.34 Å and all of the La1–La3 pairs at 7.28 Å)", "energy_meV_per_magnetic_atom": -6.8}, {"order": "parallel spins", "energy_meV_per_magnetic_atom": 0}, {"order": "spins opposed in half of the La1–La1 pairs at 5.34 Å (0.2 μB on only half of the La)", "energy_meV_per_magnetic_atom": 1.9}]}, "structure": {"cell": {"a": 5.339, "b": 20.126, "c": 5.34}, "sites": [["La", "4c", 0, 0.0685, 0.25], ["La", "4c", 0, 0.2493, 0.25], ["La", "4c", 0, 0.4301, 0.25], ["Cu", "4c", 0, 0.8443, 0.25], ["Ag", "4c", 0, 0.6576, 0.25]], "relaxed_in": "r²SCAN", "starting_structure": "a calculated one from the Alexandria database"}, "ground_state": {"method": "r²SCAN", "program": "dft", "energy_above_hull_meV_per_atom": 41}, "notes_on_the_results": {"notes": ["By their coarse meshes of k-points, the list's energies can be several meV off.", "Spins are parallel out to 6.60 Å, and opposed in all of the La1–La3 pairs at 7.28 Å and in none of the La1–La1 pairs at 7.55 Å. The spins form (010) layers 2.8 to 7.3 Å apart, two up and two down.", "This is the lowest state found from 21 collinear starts. The list's distances and energies, per magnetic atom, are from rougher runs with fewer k-points, on the structure relaxed from parallel spins. With the full k-points, and relaxed only where that promised a gain, this state lies 8.3 meV per magnetic atom below parallel spins. Relaxing this order promised next to no gain, so its structure is the one to which the parallel start relaxed. The list leaves out further states, from +3.5 up. The atoms that count as magnetic here are 2/3 of the La."]}}